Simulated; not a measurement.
{"formula": "MgCu4Sb2", "space_group": "P4_2/mnm", "property": "band gap", "method": {"name": "HSE06, without phonons or spin–orbit coupling, but for the values that name the coupling", "program": "dft", "known_error": "In our tests HSE06 closed several narrow gaps, of up to 0.3 eV, and an optical one of 0.75 eV. A zero can also be false where the real crystal has a lower symmetry."}, "caution": "The crystal's structure or ground state is in some doubt; see the notes after the results.", "values": {"band_gap_eV": 0.0, "band_gap_with_spin_orbit_eV": 0.0}, "structure": {"cell": {"a": 7.602, "c": 4.247}, "sites": [["Mg", "2a", 0, 0, 0], ["Cu", "8i", 0.0587, 0.6483, 0], ["Sb", "4f", 0.2865, 0.2865, 0]], "relaxed_in": "r²SCAN", "starting_structure": "a guess, made by putting other elements into a known structure and scaling its cell"}, "ground_state": {"method": "r²SCAN", "program": "dft", "energy_above_hull_meV_per_atom": 121, "band_gap_eV": 0.0, "band_gap_with_spin_orbit_eV": 0.0, "magnetic_order": "none"}, "notes_on_the_results": {"notes": ["When HSE06 is made self-consistent with spin–orbit coupling, there is still no gap.", "The remaining notes are on the crystal's structure and ground state.", "The crystal's relaxation moved far from the starting structure."]}, "run_times": {"this_property": ["HSE06 single point with band energies (14 atoms, 64 k-points, bands at 7 k-points): 25 s on 16 vCPUs (AMD EPYC).", "r²SCAN+SOC single point with band energies (14 atoms, 108 k-points, with a search for the band edges over many further k-points): 21 s on 16 vCPUs (AMD EPYC).", "HSE06+SOC single point with band energies (14 atoms, 64 k-points, bands at 2 k-points): 11 min on 16 vCPUs (Intel Xeon).", "Together these used 3.1 vCPU-hours."]}}